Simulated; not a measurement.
{"formula": "HgGa2Se2", "space_group": "R-3m", "property": "band gap's change with temperature", "method": {"name": "the non-adiabatic theory of Allen, Heine and Cardona, with r²SCAN's electrons and harmonic phonons from displaced atoms in a supercell", "program": "VASP 6.6.1, with our DFT code for the Born charges and the electronic permittivity; UPET 0.3.1 for the learned potentials; phonopy 4.13.0 to test the phonons; and our own scripts for the force constants, the longest polar waves and Fröhlich's estimate", "known_error": "In our tests on tetrahedral group IV, III–V and II–VI semiconductors, 12 slopes near 300 K were typically 12% off measurement, mostly too gentle, and 15 zero-point shifts 40% off (most against the values in Miglio et al., arXiv:2011.12765), mostly too large in size, but other crystals may err far more: in LiH the method missed nearly all of the gap's measured fall from 0 to 300 K."}, "notes": ["Any expansion would have been doubtful here, as the learned potential that gives it has no dispersion, which layers, chains and molecules need.", "The phonons were calculated in one supercell, of 80 atoms and with one wave vector for its electrons, and interpolated to a mesh of 20×20×20, with a correction for longer polar waves.", "With Hg, spin–orbit coupling can change an edge and its shift.", "Each shift, and each change of the cell, is from the static crystal, whose atoms are at rest. A band edge's shift is positive upward in energy. The edges' wave vectors are the ground state's, and a real or warm crystal may order its valleys otherwise. Excitons, spin–orbit coupling and the phonons' anharmonicity are left out.", "The vibrations are calculated without rVV10, in the cell that was relaxed with it.", "In our tests on layered HfS₂ and MoSe₂, the gap's fall from 0 to 300 K at a fixed lattice was a fifth and a half of the measured one (PMC9502516 and PMC8978178), and the expansion made both misses larger.", "The real gap of some compounds of Hg widens with warming. If this is such a crystal, even the slope's sign may be wrong. After our tests, and with our DFT code, this method gave PbTe +0.03 meV/K in all and −0.08 at a fixed lattice, against a measured +0.3 to +0.5 (quoted in arXiv:1809.02643).", "Fröhlich's binding, αħω, is what the field of the polar phonons alone would give a carrier at its band edge, and is only for comparison. Its mass is the square of the mean of √m over directions and over the edge's bands, a polar phonon's energy from the edge.", "A band edge's k is in the reciprocal vectors of the cell that is given.", "The remaining notes are on the crystal's structure and ground state.", "The gap in r²SCAN+rVV10 is typically 20 to 30% too narrow, by our tests."], "caution": "Some of these results are doubtful; see the notes after them.", "values": {"slope_at_300_K_meV_per_K": null, "zero_point_shift_meV": null, "shift_at_300_K_meV": null}, "structure": {"cell": {"a": 3.74, "c": 32.624}, "sites": [["Hg", "3a", 0, 0, 0], ["Ga", "6c", 0, 0, 0.4628], ["Se", "6c", 0, 0, 0.2396]], "relaxed_in": "r²SCAN+rVV10", "starting_structure": "a calculated one from the Alexandria database"}, "ground_state": {"method": "r²SCAN+rVV10", "program": "our DFT code", "energy_above_hull_meV_per_atom": 49, "band_gap_eV": 1.45, "band_gap_with_spin_orbit_eV": 1.36, "magnetic_order": "none"}, "notes_on_the_results": {"notes": ["No value is given.", "With harmonic phonons, Hg would move by over 0.25 Å along each axis at 300 K, which is too far for this theory. That rests on its softest modes, which depend on the functional and the supercell.", "The run's numbers follow all the same, and may be far off.", "At a fixed lattice, zero-point motion moves the valence edge (at Γ) by +20 meV and the conduction edge (at the zone-boundary point k = (0, 0.5, 1)) by −21, and so the gap by −41.", "At 300 K these are +4, +33 and +29 meV.", "For comparison, the long-range field of polar phonons alone would bind a hole by 14 meV (α = 0.47, with ⟨√m⟩² = 0.65 electron masses), and an electron by 9 meV (α = 0.31, with ⟨√m⟩² = 0.34 electron masses).", "That is Fröhlich's αħω, with ε∞ = 7.5, ε₀ = 9.2 and a mean polar phonon of 29 meV.", "The phonons' mean energy is 17 meV.", "The atoms' root mean square displacements along one axis at 0 and 300 K are, in pm: Ga 4.5 and 11.5; Se 4.3 and 11.3; Hg 6.9 and 35.4.", "The crystal distorts, or has imaginary modes at rest or under a slight strain, in the learned potential PET-OMAD, which relaxes the structure in place of DFT.", "The thermal expansion is left out, since in the learned potential PET-MAD, which relaxes the structure in place of DFT, the crystal's phonons, averaged over its pulls and pushes, have an imaginary mode of 12i cm⁻¹.", "It may be unstable, or turn so under a slight strain, but a potential can also invent such a mode.", "Without the expansion there are no totals.", "At a fixed lattice, the gap changes by +0.170 meV/K near 300 K.", "None of these shifts is settled.", "Halving that mesh moves the shifts at 0 and 300 K by 5 and 3 meV, and the slope by 0.01 meV/K.", "Another valley lies close to the conduction edge, and may shift differently.", "Hg moves so far that anharmonicity, which is left out, probably matters at 300 K.", "In VASP's runs for the vibrations, the gap between the wave vectors of the ground state's edges is 1.50 eV before any shift.", "The modes that slide and bend the layers are therefore rough, and so is the slope, which they feed.", "The remaining notes are on the crystal's structure and ground state.", "The crystal's relaxation began in space group C2/m with 5 atoms in the primitive cell, and ended within 0.03 Å of the higher symmetry of space group R-3m."]}, "run_times": {"this_property": ["Our DFT code, r²SCAN single point (5 atoms, 189 k-points): 9 s on 4 vCPUs (AMD EPYC).", "Our DFT code, r²SCAN DFPT permittivity and Born charges with their ground state (5 atoms, 189 k-points, 12×12×12 k-mesh for the density and further k-points of its own for the field's response): 64 s on 16 vCPUs (AMD EPYC).", "The learned potential PET-OMAD, relaxation, and quasi-harmonic phonons in supercells (5-atom unit cell): 70 s on 4 vCPUs (Intel Xeon).", "The learned potential PET-MAD, relaxation, and quasi-harmonic phonons in supercells (5-atom unit cell): 60 s on 4 vCPUs (AMD EPYC).", "Our DFT code, r²SCAN+rVV10 single point with band energies, 2 runs (5 atoms, 72 k-points, bands at 25 k-points): 8 to 9 s each on 4 vCPUs (AMD EPYC)."]}}